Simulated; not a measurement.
{"material": "amorphous SiO₂/largely crystalline HfO₂ with an oxide layer of 50% Sr and 50% Ta", "family": "dipole layers between amorphous silica and largely crystalline hafnia", "design": {"dopant": "Ta", "codopant": "Sr", "share": 50}, "added_cations_1e14_per_cm2": {"Sr": 3.63, "Ta": 3.63}, "method": "Learned potentials made this structure. NEP89 quenched the two films, and PET-MAD relaxed them, and then, with every mass set to 25 u, melted the middle of the stack at 5000 K, held it at 3200 K for 4.5 ps, cooled it to 1400 K in 9 ps and then to 100 K, and relaxed it. r²SCAN at 500 eV (PAW, Γ point, dipole correction) then relaxed it for up to 12 steps, towards 0.12 eV/Å. Atoms tagged 0 stayed where the potentials put them, and those tagged 2 moved as one body. The undoped stacks' and crystalline oxides' values were calculated beforehand in the DFT code, with the same PAW files. A threshold shift is the vacuum step of a blank, which is the same stack with a layer of HfO₂, less this stack's.", "check_against_measurements": "This method missed its check: for six elements, differences between mean shifts were 0.32 V off, where 0.25 was allowed and predicting no change gives 0.44. That supports a large change's direction, and not its size. The other quantities are unchecked. Measured with Sr alone, in other stacks: the most negative of five caps of unknown dose (Kirsch et al., Applied Physics Letters, 2008), whose shifts were 0.25 to 0.6 V in size (Sivasubramani et al., VLSI Symposium 2007).", "limits": "There is no silicon channel, gate metal or fixed charge, and the layer was put at the interface by hand. The potentials have no explicit long-range electrostatics. PET-MAD's energies favour large dipoles more than r²SCAN's do, so it probably exaggerates differences between layers. The slab's free faces can set its gap. The melt's height is fixed by an assumed volume for each oxide, which the added thickness mostly repeats.", "note": "This is one small glass. Its step scatters from glass to glass by 0.6 to 1.2 V, depending on the layer, so only the mean of many is a prediction. A state's shares are as the DFT code divides it among the atoms, and another division would give other shares.", "zero_of_the_shifts": "The blank only adds HfO₂ to HfO₂, which should shift nothing, yet its vacuum step lies 0.26 ± 0.05 V from that of the stack with no layer, for an unknown cause. So the zero of these shifts is unsure by about that much, and those from the blank were mostly more negative than the measured ones.", "threshold_shift_of_all_cells_V": {"mean": -0.627, "standard_error": 0.074, "cells": 128, "mean_from_the_stack_with_no_layer": -0.362}, "r2SCAN": {"vacuum_step_hafnia_less_silica_eV": -1.362, "slab_gap_eV": 4.048, "highest_filled_state_shares": {"O": 0.96, "Si": 0.0, "Hf": 0.04, "Sr": 0.0, "Ta": 0.0}, "lowest_empty_state_shares": {"O": 0.36, "Si": 0.0, "Hf": 0.12, "Sr": 0.01, "Ta": 0.51}, "threshold_shift_V": -0.429, "largest_force_left_eV_per_angstrom": 0.115, "dopants": {"Sr": {"effective_coordination_number": 5.34, "oxygen_bond_angstrom": 2.545, "share_of_its_oxygens_on_Si": 0.37, "share_of_its_oxygens_on_Hf": 0.58}, "Ta": {"effective_coordination_number": 4.56, "oxygen_bond_angstrom": 1.923, "share_of_its_oxygens_on_Si": 0.17, "share_of_its_oxygens_on_Hf": 0.56}}, "Si_O_Si_bridges": 43, "oxygens_on_one_Si": 10, "O_O_bonds": 0}, "structure_from_the_learned_potentials": {"cell_angstrom": [10.5, 10.5, 30.0], "elements": "O O Si O Si O Si O O O O Si O Si O O Si O O O O O O Si O O O O Si O O O Si Si Si O O Si O O Si O Si O O Si Si O O Si O Si Si O Si Si O O O O O O O O O O O Si O O Si Si Hf O O Hf O Hf Hf O O O O O O Hf O Hf O O O O O Hf Hf O Hf Hf O O Hf Hf O O Hf Hf Hf O O Hf O Hf O O O O O O Hf Hf O O O Hf O Hf O O O O O O O O O O O O Hf O O O Hf Hf O Sr O O Ta O O O Sr O Ta O Sr O Sr Ta O O O O Ta O", "tags": "1110001100010010101011111100111101111010010011000101000010111001101101012222221122122222112122221221112112112121112222121212112111211111211211211111111111111111111111", "positions_angstrom": [[7.633, 3.746, 11.375], [3.593, 5.616, 10.188], [1.243, 7.032, 11.64], [10.055, 2.446, 9.281], [4.059, 4.326, 6.331], [10.076, 6.903, 8.122], [4.877, 5.533, 11.196], [8.024, 1.252, 15.591], [9.13, 8.247, 6.244], [6.52, 6.773, 8.086], [8.006, 0.011, 6.176], [5.511, 10.072, 11.008], [5.602, 4.932, 6.265], [1.937, 6.441, 6.023], [1.401, 7.381, 10.062], [5.473, 0.71, 6.913], [8.607, 7.504, 11.58], [7.048, 4.171, 8.318], [10.217, 7.577, 11.946], [9.766, 10.467, 8.029], [9.023, 0.398, 10.55], [6.731, 0.338, 11.784], [5.007, 0.686, 9.922], [3.614, 1.505, 9.727], [6.258, 5.526, 10.302], [9.094, 0.486, 13.273], [3.003, 5.303, 5.485], [2.064, 6.485, 7.648], [9.242, 0.499, 14.936], [7.92, 6.234, 12.302], [1.331, 4.392, 9.351], [8.162, 8.878, 12.266], [3.913, 1.186, 6.757], [8.302, 10.462, 11.946], [7.506, 4.53, 9.907], [4.328, 9.98, 12.134], [2.293, 7.718, 12.669], [9.46, 9.825, 6.539], [9.143, 4.857, 9.741], [7.665, 1.368, 8.37], [1.809, 9.397, 6.28], [8.149, 7.6, 10.008], [6.841, 5.403, 7.262], [6.835, 9.361, 8.289], [9.41, 4.505, 13.394], [10.425, 3.835, 9.944], [6.793, 7.977, 9.144], [0.389, 10.054, 5.755], [3.007, 0.001, 6.048], [3.221, 0.65, 12.394], [3.948, 2.685, 6.038], [2.969, 4.418, 9.299], [1.074, 7.456, 8.483], [0.328, 6.162, 5.718], [9.141, 1.09, 9.045], [9.542, 6.713, 6.596], [2.035, 0.227, 13.396], [3.537, 4.511, 7.811], [3.66, 3.093, 9.926], [4.787, 4.248, 12.145], [1.17, 5.492, 12.109], [3.166, 1.264, 8.203], [1.465, 8.93, 7.843], [0.112, 3.32, 11.452], [5.782, 8.61, 10.324], [2.218, 7.992, 5.518], [0.246, 1.066, 15.269], [7.914, 4.647, 12.754], [8.254, 5.712, 6.482], [2.628, 0.996, 10.916], [6.946, 0.243, 7.419], [0.378, 4.22, 12.749], [9.812, 8.777, 24.078], [2.809, 2.28, 22.509], [8.058, 4.684, 24.505], [8.061, 0.87, 22.99], [9.807, 2.282, 22.506], [4.56, 0.87, 22.993], [4.85, 3.763, 14.066], [0.074, 8.884, 19.336], [2.809, 7.528, 22.493], [1.06, 9.922, 24.51], [3.035, 1.169, 16.26], [8.064, 9.926, 24.51], [9.811, 5.0, 22.69], [6.311, 8.778, 24.082], [6.309, 10.254, 22.7], [1.062, 6.115, 22.973], [7.695, 3.592, 20.124], [8.283, 8.821, 20.391], [4.557, 9.925, 24.515], [1.124, 9.146, 16.864], [9.816, 7.528, 22.49], [2.811, 3.533, 24.091], [6.31, 3.536, 24.086], [8.058, 2.24, 24.462], [4.115, 2.786, 17.032], [9.809, 3.534, 24.088], [9.812, 10.254, 22.694], [1.237, 3.47, 13.818], [3.04, 2.724, 20.432], [9.628, 3.435, 20.52], [4.562, 2.238, 24.466], [4.819, 3.65, 20.362], [6.599, 7.772, 20.437], [1.061, 0.869, 22.988], [3.022, 7.674, 20.411], [1.211, 6.683, 20.713], [1.06, 7.479, 24.448], [9.717, 7.146, 20.098], [1.061, 4.678, 24.506], [4.94, 5.309, 19.032], [1.353, 6.525, 17.565], [5.638, 4.058, 17.663], [6.31, 5.001, 22.685], [8.063, 7.486, 24.444], [6.306, 2.28, 22.506], [2.812, 4.998, 22.692], [4.284, 10.408, 19.079], [8.061, 6.118, 22.971], [9.967, 5.148, 19.368], [4.562, 4.682, 24.506], [8.058, 6.312, 20.936], [2.81, 8.776, 24.08], [2.859, 7.752, 15.411], [2.092, 1.917, 14.662], [1.056, 2.235, 24.463], [4.53, 6.332, 20.887], [3.597, 6.858, 18.564], [7.92, 0.95, 20.924], [6.312, 7.531, 22.492], [1.286, 3.698, 20.24], [9.787, 1.968, 19.329], [9.017, 7.32, 18.061], [3.093, 1.615, 18.779], [9.043, 10.415, 18.111], [4.564, 7.485, 24.444], [4.313, 9.28, 17.294], [6.363, 2.171, 20.299], [2.81, 10.253, 22.697], [0.913, 0.714, 20.924], [4.497, 1.096, 20.884], [4.561, 6.117, 22.971], [9.623, 0.059, 20.186], [6.921, 4.218, 13.95], [0.936, 1.207, 17.716], [0.629, 3.648, 17.214], [5.799, 1.185, 18.54], [1.194, 4.845, 18.413], [4.868, 8.92, 20.325], [5.527, 2.463, 15.58], [4.83, 6.86, 12.101], [5.844, 0.007, 15.664], [4.587, 5.716, 14.551], [2.766, 8.109, 17.272], [5.3, 8.543, 14.369], [0.887, 8.865, 14.287], [3.092, 4.222, 18.466], [7.64, 3.465, 16.337], [9.775, 8.87, 17.46], [2.57, 9.158, 19.107], [6.33, 6.675, 18.854], [3.25, 3.586, 15.437], [3.787, 1.919, 13.299], [4.112, 7.339, 13.805], [9.274, 9.41, 15.543]]}, "structure_after_r2SCAN": {"cell_angstrom": [10.5, 10.5, 30.0], "elements": "O O Si O Si O Si O O O O Si O Si O O Si O O O O O O Si O O O O Si O O O Si Si Si O O Si O O Si O Si O O Si Si O O Si O Si Si O Si Si O O O O O O O O O O O Si O O Si Si Hf O O Hf O Hf Hf O O O O O O Hf O Hf O O O O O Hf Hf O Hf Hf O O Hf Hf O O Hf Hf Hf O O Hf O Hf O O O O O O Hf Hf O O O Hf O Hf O O O O O O O O O O O O Hf O O O Hf Hf O Sr O O Ta O O O Sr O Ta O Sr O Sr Ta O O O O Ta O", "tags": "1110001100010010101011111100111101111010010011000101000010111001101101012222221122122222112122221221112112112121112222121212112111211111211211211111111111111111111111", "positions_angstrom": [[7.556, 3.793, 11.391], [3.547, 5.638, 10.169], [1.191, 7.002, 11.624], [10.055, 2.446, 9.281], [4.059, 4.326, 6.331], [10.076, 6.903, 8.122], [4.82, 5.584, 11.193], [7.915, 1.486, 15.537], [9.13, 8.247, 6.244], [6.52, 6.773, 8.086], [8.006, 0.011, 6.176], [5.428, 10.036, 10.961], [5.602, 4.932, 6.265], [1.937, 6.441, 6.023], [1.367, 7.379, 10.059], [5.473, 0.71, 6.913], [8.54, 7.516, 11.598], [7.048, 4.171, 8.318], [10.147, 7.487, 11.932], [9.766, 10.467, 8.029], [8.995, 0.383, 10.521], [6.654, 0.296, 11.712], [4.953, 0.678, 9.902], [3.571, 1.509, 9.726], [6.203, 5.56, 10.289], [8.916, 0.666, 13.184], [3.003, 5.303, 5.485], [2.064, 6.485, 7.648], [9.04, 0.648, 14.828], [7.766, 6.302, 12.325], [1.298, 4.403, 9.345], [8.209, 8.923, 12.294], [3.913, 1.186, 6.757], [8.223, 10.495, 11.891], [7.458, 4.556, 9.916], [4.249, 9.938, 12.088], [2.192, 7.764, 12.632], [9.46, 9.825, 6.539], [9.099, 4.865, 9.749], [7.665, 1.368, 8.37], [1.809, 9.397, 6.28], [8.132, 7.625, 10.02], [6.841, 5.403, 7.262], [6.835, 9.361, 8.289], [9.318, 4.624, 13.347], [10.387, 3.846, 9.939], [6.793, 7.977, 9.144], [0.389, 10.054, 5.755], [3.007, 0.001, 6.048], [3.143, 0.608, 12.346], [3.948, 2.685, 6.038], [2.938, 4.424, 9.294], [1.074, 7.456, 8.483], [0.328, 6.162, 5.718], [9.141, 1.09, 9.045], [9.542, 6.713, 6.596], [1.94, 0.182, 13.324], [3.537, 4.511, 7.811], [3.605, 3.095, 9.939], [4.729, 4.289, 12.127], [1.169, 5.471, 12.124], [3.166, 1.264, 8.203], [1.465, 8.93, 7.843], [0.039, 3.342, 11.453], [5.732, 8.58, 10.286], [2.218, 7.992, 5.518], [0.082, 1.09, 15.119], [7.799, 4.708, 12.768], [8.254, 5.712, 6.482], [2.558, 0.963, 10.868], [6.946, 0.243, 7.419], [0.278, 4.25, 12.748], [9.183, 8.942, 23.874], [2.179, 2.444, 22.305], [7.428, 4.848, 24.301], [7.432, 1.034, 22.786], [9.177, 2.447, 22.302], [3.93, 1.034, 22.789], [4.73, 3.788, 14.043], [-0.468, 8.995, 19.183], [2.18, 7.692, 22.289], [0.431, 10.086, 24.306], [2.719, 1.226, 16.244], [7.434, 10.091, 24.307], [9.181, 5.165, 22.486], [5.682, 8.943, 23.878], [5.68, 10.419, 22.497], [0.433, 6.28, 22.769], [7.137, 3.799, 20.115], [7.663, 9.0, 20.117], [3.928, 10.09, 24.312], [0.748, 9.308, 16.648], [9.186, 7.693, 22.286], [2.182, 3.698, 23.887], [5.68, 3.701, 23.882], [7.429, 2.405, 24.258], [3.867, 2.808, 16.981], [9.179, 3.699, 23.884], [9.182, 10.419, 22.49], [1.049, 3.48, 13.863], [2.458, 2.931, 20.26], [9.081, 3.526, 20.322], [3.932, 2.403, 24.262], [4.232, 3.847, 20.234], [5.982, 7.962, 20.24], [0.431, 1.033, 22.784], [2.4, 7.834, 20.221], [0.601, 6.795, 20.512], [0.431, 7.644, 24.245], [9.09, 7.258, 19.879], [0.431, 4.842, 24.302], [4.36, 5.478, 18.87], [0.679, 6.784, 17.436], [5.26, 4.151, 17.696], [5.681, 5.166, 22.481], [7.434, 7.65, 24.24], [5.676, 2.445, 22.302], [2.183, 5.163, 22.488], [3.668, 10.572, 18.945], [7.432, 6.283, 22.767], [9.364, 5.276, 19.183], [3.932, 4.847, 24.303], [7.418, 6.504, 20.728], [2.181, 8.941, 23.877], [2.55, 7.766, 15.299], [1.963, 1.895, 14.552], [0.427, 2.4, 24.259], [3.912, 6.493, 20.691], [2.971, 6.982, 18.396], [7.297, 1.112, 20.704], [5.683, 7.696, 22.288], [0.692, 3.86, 20.03], [9.063, 2.154, 18.994], [8.459, 7.454, 17.838], [2.505, 1.782, 18.671], [8.577, 10.479, 17.839], [3.935, 7.649, 24.24], [3.889, 9.393, 17.209], [5.777, 2.408, 20.128], [2.181, 10.417, 22.493], [0.205, 0.952, 20.686], [3.923, 1.282, 20.7], [3.932, 6.282, 22.767], [8.967, 0.212, 19.9], [6.812, 4.278, 13.969], [0.408, 1.48, 17.533], [-0.004, 3.912, 17.038], [5.186, 1.377, 18.325], [0.637, 5.066, 18.24], [4.24, 9.092, 20.2], [5.352, 2.494, 15.598], [4.738, 6.91, 12.104], [5.817, 0.04, 15.833], [4.411, 5.751, 14.524], [2.339, 8.282, 17.089], [5.07, 8.616, 14.45], [0.566, 8.92, 14.088], [2.539, 4.383, 18.285], [7.445, 3.632, 16.436], [9.409, 8.92, 17.284], [2.009, 9.346, 18.94], [5.68, 6.909, 18.645], [3.098, 3.586, 15.318], [3.682, 1.904, 13.225], [3.953, 7.39, 13.792], [8.927, 9.543, 15.374]]}, "run_times": ["melt and quench of 2 cells with the learned potential PET-MAD, 64 runs (166 atoms): 3,141 to 6,192 s each on 4 vCPUs (AMD EPYC).", "r²SCAN relaxation, 128 runs (166 atoms): 117 to 1,399 s each on 16 vCPUs (AMD EPYC, Intel Xeon).", "HSE06 single point, 4 runs (166 atoms): 472 to 750 s each on 16 vCPUs (AMD EPYC, Intel Xeon)."]}